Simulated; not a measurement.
{"formula": "Li4CuV5O15Cl", "space_group": "P4", "property": "Bader charges", "method": {"name": "r²SCAN+U (U = 3 eV on Cu and 1 eV on V), with Bader's analysis of the density", "program": "our DFT code", "known_error": "In our tests on over 100 crystals, our DFT code's and VASP's mean charges of an element differed by 0.01 e in the median, and by about 0.3 e at most, in perchlorates, where our DFT code's match a calculation with all the electrons."}, "notes": ["Sites are numbered by element in the order of the structure's list, and are given only where an element's atoms differ by 0.05 e or more.", "A Bader charge is not an oxidation state: in a salt it's usually smaller, and in an alloy it also counts how the atoms share the space.", "Our own script averages the atoms' charges, and gives any maximum of the density on a bond between two like atoms of a non-metal or metalloid to those atoms.", "The remaining notes are on the crystal's structure and ground state.", "In our tests on ten oxides and oxychlorides of divalent Cu, the gap in r²SCAN with a U missed measured ones by 0.4 eV on average, and was from 1.0 too narrow to 0.4 too wide.", "r²SCAN+U can choose the wrong magnetic order, or give one to a crystal that really has none."], "caution": "The crystal's structure or ground state is in some doubt; see the notes after the results.", "structure": {"cell": {"a": 8.441, "c": 5.136}, "sites": [["Li", "4d", 0.1426, 0.2218, 0], ["Cu", "1a", 0, 0, 0.6802], ["V", "1b", 0.5, 0.5, 0.6351], ["V", "4d", 0.1433, 0.6363, 0.544], ["O", "1b", 0.5, 0.5, 0.3309], ["O", "2c", 0, 0.5, 0.4215], ["O", "4d", 0.0543, 0.7732, 0.7489], ["O", "4d", 0.2273, 0.7263, 0.3024], ["O", "4d", 0.2858, 0.5366, 0.7238], ["Cl", "1a", 0, 0, 0.2126]], "relaxed_in": "r²SCAN+U (U = 3 eV on Cu and 1 eV on V)", "starting_structure": "a calculated one from the Materials Project"}, "values": {"mean_charges_e": {"Li": 0.92, "Cu": 1.24, "V": 2.3, "O": -1.04, "Cl": -0.78}, "charges_of_unlike_sites_e": {"V1": 2.34, "V2": 2.29, "O1": -0.69, "O2": -1.11, "O3": -1.17, "O4": -0.95, "O5": -1.06}, "mean_basin_volumes_Å3": {"Li": 3.8, "Cu": 9.2, "V": 7.6, "O": 17.9, "Cl": 25.0}}, "ground_state": {"method": "r²SCAN+U", "program": "our DFT code", "energy_above_hull_meV_per_atom": 64, "magnetic_order": "ferromagnetic", "kind_of_order_is_decided_in_this_method": false}, "notes_on_the_results": {"notes": ["The basins leave out 3% of the cell, where the density is under 0.001 electrons per bohr³.", "The remaining notes are on the crystal's structure and ground state.", "The crystal's relaxation moved far from the starting structure.", "The magnetic order is undecided, since the lowest states are too close to rank with confidence.", "The gap depends on the order: in r²SCAN+U and on the same k-points, another state, with opposed spins and no net moment, has a gap that is 0.21 eV wider."]}, "run_times": {"this_property": ["Our DFT code, r²SCAN+U single point with Bader charges (26 atoms, 128 k-points, spin-polarised): 59 s on 16 vCPUs (Intel Xeon)."]}}